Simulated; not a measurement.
{"formula": "Y2Si2O7", "space_group": "C2/m", "property": "relaxed structure and formation energy", "method": {"name": "r²SCAN", "program": "dft", "known_error": "On oxides and halides in our tests, it missed measured formation enthalpies by 0.07 eV per atom and volumes by 1% on average. Its competing phases and elements may have used one too. Put on one zero, their energies agreed within 0.13 meV per atom in nine of ten, but about one magnetic run in fifty ended in another state."}, "notes": ["A learned potential took the relaxation's first steps, and DFT finished it. No distortion of lower symmetry was looked for, except any that an order of spins or orbitals brings, so the crystal may be unstable against one.", "The hull is built from a list of measured and predicted phases of these elements, in the same method. Most of those were relaxed by a learned potential and then loosely by DFT, which in a few left the potential's cell as it was.", "In our tests the cohesive energies of 22 transition metals missed by 0.4 eV per atom on average, and a compound carries its elements' errors in proportion.", "A label such as O1 counts that element's sites, in the structure's order.", "The formation energy is relative to hcp Y (ferromagnetic in r²SCAN, unlike the real metal; the moments lower that metal by about 40 meV per Y atom), diamond Si and O₂ molecules.", "The gap in r²SCAN is typically 20 to 30% too narrow, by our tests."], "caution": "Some of these results are doubtful; see the notes after them.", "structure": {"cell": {"a": 6.884, "b": 8.992, "c": 4.732, "beta": 101.8}, "sites": [["Y", "4g", 0, 0.3065, 0], ["Si", "4i", 0.2179, 0, 0.4128], ["O", "2c", 0, 0, 0.5], ["O", "4i", 0.3798, 0, 0.7144], ["O", "8j", 0.2357, 0.1489, 0.2224]], "relaxed_in": "r²SCAN", "before_relaxation": {"source": "a measured one from the Crystallography Open Database", "space_group": "C2/m", "cell": {"a": 6.869, "b": 8.96, "c": 4.717, "beta": 101.73}, "sites": [["Y", "4g", 0, 0.3062, 0], ["Si", "4i", 0.2176, 0, 0.4132], ["O", "2c", 0, 0, 0.5], ["O", "4i", 0.3794, 0, 0.7153], ["O", "8j", 0.2357, 0.1492, 0.2226]]}}, "values": {"formation_energy_eV_per_atom": -3.505, "energy_above_hull_meV_per_atom": 0, "cohesive_energy_eV_per_atom": 6.91, "band_gap_eV": 5.45, "gap_is_direct": true, "least_direct_gap_eV": 5.45, "density_g_per_cm3": 4.01, "volume_Å3_per_atom": 13.03, "magnetic_order": "none", "dimensions_of_bonding": 3, "is_polar": false, "nearest_neighbours_Å": {"Si–O": 1.62, "Y–O": 2.25}, "neighbours": {"Y": "6 O (4 at 2.25 and 2 at 2.32 Å)", "Si": "4 O (1 at 1.62, 2 at 1.63 and 1 at 1.64 Å) [SiO₄ tetrahedron]", "O1": "2 Si at 1.64 Å (180° apart)", "O2": "1 Si at 1.62 Å and 2 Y at 2.25 Å", "O3": "1 Si at 1.63 Å and 2 Y at 2.25 and 2.32 Å"}, "shortest_distances_of_other_pairs_Å": {"Si–Si": 3.27, "Y–Y": 3.48, "Y–Si": 3.49}, "lowest_mixture_of_other_formulas": [{"formula": "Y2SiO5", "space_group": "C2/c", "share_of_atoms": 0.727, "formation_energy_eV_per_atom": -3.656, "structure_is_from": "the Materials Project"}, {"formula": "SiO2", "space_group": "P3_221", "share_of_atoms": 0.273, "formation_energy_eV_per_atom": -3.021, "structure_is_from": "the Materials Project"}], "energy_above_that_mixture_meV_per_atom": -23}, "measured": ["Measured at 280 K: a = 6.869 Å, b = 8.960 Å, c = 4.717 Å and β = 101.73° (Redhammer and Roth, Acta Crystallographica C, 2003; COD 2013549). The relaxed volume is 0.9% larger. In the measured cell, the relaxed fractional coordinates put every atom within 0.01 Å of its measured place.", "The measured isotropic shear modulus is 65 GPa (quoted by Hao et al., 2023).", "The measured isotropic Young's modulus is 170 GPa (quoted by Toher et al., Materialia, 2023).", "The measured isotropic Poisson's ratio is 0.32 (quoted by Hao et al., 2023).", "The measured thermal conductivity of the lattice is 6.3 W/(m K), at room temperature, by steady-state thermoreflectance, on a polycrystal (Toher et al., arXiv:2303.02540, 2023).", "The measured isotropic chemical shift of its Y atoms is 207.3 ppm, relative to aqueous Y³⁺, by ⁸⁹Y NMR (quoted by Smith, Physical Chemistry Chemical Physics, 2022).", "Measured: density 4.05 g/cm³ (keiviite, monoclinic, thortveitite group).", "Measured: volume 12.92 Å³/atom (280 K, diffraction).", "Measured: volume 12.91 Å³/atom (100 K, diffraction)."], "notes_on_the_results": {"notes": ["Through its 6 O, Y shares edges with 3 Y, and corners with 6 Si. Through its 4 O, Si shares corners with 6 Y and 1 Si (Si–O–Si 180°).", "Another structure of this formula, one from the Materials Project in space group P2_1/c, lies 1 meV per atom above the crystal, which counts as a tie, and has nearly the same volume.", "The relaxed crystal is itself among the listed phases, one from the Materials Project, and the Materials Project or the COD lists a sample in its space group.", "No moments survive from a start with parallel spins.", "The band gap is direct, at Γ."]}, "run_times": {"relaxation_and_ground_state": ["r²SCAN single point, 2 runs (11 atoms): 14 s (75 k-points, spin-polarised) and 16 s (288 k-points) on 4 vCPUs (AMD EPYC).", "r²SCAN relaxation (11 atoms, 75 k-points, 4 steps): 5 s on 4 vCPUs (AMD EPYC).", "r²SCAN single point with band energies (11 atoms, 75 k-points, bands at 129 k-points): 4 s on 16 vCPUs (AMD EPYC).", "r²SCAN single point with band energies (11 atoms, 75 k-points, bands at 5 k-points): 5 s on 4 vCPUs (AMD EPYC).", "Together these used 3.7 vCPU-minutes."]}}